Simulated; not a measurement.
{"formula": "LaY2In", "space_group": "P4/mmm", "property": "relaxed structure and formation energy", "method": {"name": "r²SCAN", "program": "dft", "known_error": "On alloys and other crystals with few anions or none in our tests, it missed measured formation enthalpies by 0.05 eV per atom and volumes by 1.5% on average. Its competing phases and elements may have used any of our builds. Put on one zero, their energies agreed within 0.13 meV per atom in nine of ten, but about one magnetic run in fifty ended in another state."}, "notes": ["A learned potential took the relaxation's first steps, and DFT finished it. No distortion of lower symmetry was looked for, except any that an order of spins or orbitals brings, so the crystal may be unstable against one.", "The hull is built from a list of measured and predicted phases of these elements, in the same method. Most of those were relaxed by a learned potential and then loosely by DFT, which in a few left the potential's cell as it was.", "In our tests the cohesive energies of 22 transition metals missed by 0.4 eV per atom on average, and a compound carries its elements' errors in proportion.", "The states at the Fermi level are averaged over about 0.1 eV.", "The formation energy is relative to double hcp La, hcp Y (ferromagnetic in r²SCAN, unlike the real metal; the moments lower that metal by about 40 meV per Y atom) and tetragonal In.", "Our list of phases has no other structure of this formula, so none was compared."], "caution": "Some of these results are doubtful; see the notes after them.", "structure": {"cell": {"a": 3.744, "c": 8.914}, "sites": [["La", "1a", 0, 0, 0], ["Y", "2h", 0.5, 0.5, 0.2857], ["In", "1b", 0, 0, 0.5]], "relaxed_in": "r²SCAN", "before_relaxation": {"source": "a calculated one from the Alexandria database", "space_group": "P4/mmm", "cell": {"a": 3.649, "c": 9.242}, "sites": [["La", "1a", 0, 0, 0], ["Y", "2h", 0.5, 0.5, 0.2822], ["In", "1b", 0, 0, 0.5]]}}, "values": {"formation_energy_eV_per_atom": -0.331, "energy_above_hull_meV_per_atom": 47, "cohesive_energy_eV_per_atom": 3.97, "band_gap_eV": 0.0, "states_at_fermi_level_per_eV_per_atom": 0.64, "unenhanced_sommerfeld_coefficient_mJ_per_K2_per_mol_of_atoms": 1.5, "density_g_per_cm3": 5.74, "volume_Å3_per_atom": 31.23, "magnetic_order": "antiferromagnetic", "kind_of_order_is_decided_in_this_method": true, "net_moment_μB_per_formula_unit": 0.0, "dimensions_of_bonding": 3, "is_polar": false, "nearest_neighbours_Å": {"Y–In": 3.26, "La–Y": 3.67}, "neighbours": {"La": "8 Y at 3.67 Å and 4 La at 3.74 Å [cuboctahedron]", "Y": "4 In at 3.26 Å, 4 La at 3.67 Å and 5 Y (4 at 3.74 and 1 at 3.82 Å)", "In": "8 Y at 3.26 Å"}, "shortest_distances_of_other_pairs_Å": {"In–In": 3.74}, "lowest_mixture_of_other_formulas": [{"formula": "Y2In", "space_group": "P6_3/mmc", "share_of_atoms": 0.5, "formation_energy_eV_per_atom": -0.495, "structure_is_from": "the Materials Project"}, {"formula": "La3In", "space_group": "P6_3/mmc", "share_of_atoms": 0.333, "formation_energy_eV_per_atom": -0.392, "structure_is_by_analogy": true}, {"formula": "Y", "share_of_atoms": 0.167}], "energy_above_that_mixture_meV_per_atom": 47}, "notes_on_the_results": {"notes": ["The La₃In in the mixture lies 6 meV per atom below a measured form, which is in space group Pm-3m (COD 1538828).", "DFT often gives a metal weak moments that the real one lacks, so this one's may not be real."]}, "run_times": {"relaxation_and_ground_state": ["The learned potential PET-MAD, first guess at the structure, which DFT may not use (4 atoms): 18 s on 4 vCPUs (AMD EPYC).", "r²SCAN single point, 25 runs: from 6 s (4 atoms, 384 k-points, light settings) to 26 s (8 atoms, 256 k-points, spin-polarised, light settings) on 4 vCPUs (AMD EPYC), summing to 5.9 min.", "r²SCAN single point (8 atoms, 256 k-points, spin-polarised, light settings): 13 s on 16 vCPUs (AMD EPYC).", "r²SCAN relaxation, 2 runs (4 atoms, 294 k-points, 5 steps): 9 s and 33 s (spin-polarised) on 4 vCPUs (AMD EPYC).", "r²SCAN relaxation, 2 runs (4 atoms, 1,620 k-points, 5 steps): 11 s and 30 s (spin-polarised) on 16 vCPUs (AMD EPYC).", "r²SCAN single point with band energies (4 atoms, 1,620 k-points, bands at 178 k-points, spin-polarised): 23 s on 16 vCPUs (AMD EPYC).", "Together these used 48 vCPU-minutes."]}}